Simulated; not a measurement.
{"formula": "Sb2TeI", "space_group": "R-3m", "property": "refractive index and optical absorption", "method": {"name": "r²SCAN with spin–orbit coupling, by independent particles, with the shift that would give HSE06's gap without the coupling, and without excitons, local fields or phonons", "program": "dft"}, "notes": ["Optical spectrum by independent particles, in the DFT code with r²SCAN and spin–orbit coupling, on the structure that r²SCAN+rVV10 relaxed, without excitons, local fields or phonons. Each transition is smeared by 0.1 eV, which limits how well an onset is placed.", "The remaining notes are on the crystal's structure and ground state.", "The ground state's two gaps alone don't show whether spin–orbit coupling has inverted the bands.", "Without spin–orbit coupling, a narrow gap in r²SCAN+rVV10 of a compound of Sb, Te, Hg or Tl can be too wide as well as too narrow.", "With spin–orbit coupling a gap in r²SCAN+rVV10 is usually too narrow, unless the bands are inverted, so it needn't be nearer the real one than the gap without."], "caution": "Some of these results are doubtful; see the notes after them.", "values": {"refractive_index_at_589_nm": null, "onset_of_direct_absorption_at_1_per_μm_eV": null}, "structure": {"cell": {"a": 4.233, "c": 55.56}, "sites": [["Sb", "6c", 0, 0, 0.0588], ["Sb", "6c", 0, 0, 0.1807], ["Te", "6c", 0, 0, 0.305], ["I", "6c", 0, 0, 0.4293]], "relaxed_in": "r²SCAN+rVV10", "starting_structure": "a calculated one, made by putting other elements into a structure from the Materials Project or the Crystallography Open Database and relaxing it with the learned potential PET-OMat"}, "ground_state": {"method": "r²SCAN+rVV10", "program": "dft", "energy_above_hull_meV_per_atom": 25, "magnetic_order": "none"}, "notes_on_the_results": {"notes": ["Since the unshifted direct gap with the coupling is so narrow, none of the figures in these notes is given as a value.", "Every transition is moved up by 0.12 eV, which without the coupling would make the least direct gap 0.50 eV, as in HSE06. The coupling narrows r²SCAN's least direct gap by 0.28 eV, to 0.09 eV, which the shift makes 0.22 eV. It narrows r²SCAN's band gap by 0.28 eV, and the same change turns the 0.50 eV in HSE06 into 0.22 eV.", "Averaged over polarisations, absorption reaches 1 per μm (10⁴ cm⁻¹) at 0.31 eV, which is 0.09 eV above the band gap of 0.22 eV, and 10 per μm at 1.12 eV. At 589 nm (2.10 eV) it is 32 per μm.", "The polarisations' onsets lie close together: their spread, from where one reaches 1 per μm to where all do, is 0.03 eV.", "Up to 7 eV, the mean ε₂, smoothed by 0.1 eV, has a peak of 21 at 2.9 eV.", "With the ions held, the mean permittivity is 20.80 in the static limit, for a long-wave index of 4.56 and a birefringence of 0.538. At 589 nm the mean refractive index is 4.26 (4.45 across c and 3.88 along c), with a birefringence of 0.571. That photon's energy lies above the direct gap, so the index there is the real part of a complex one, and can change fast with the wavelength. The mean index rises by 0.0347 from 656 to 486 nm, for an Abbe number of 94.0, which doesn't count, since the crystal absorbs at or near those wavelengths.", "Sunlight (AM1.5G) offers 69.0 mA/cm² above the band gap of 0.22 eV, of which a film 500 nm thick on a mirror, with no reflection at its front, absorbs 68.3. With only the radiative loss of a perfect absorber with that gap, the film's efficiency would be 1.9%.", "Without the coupling, by the same functional and shift, absorption would reach 1 per μm at 0.64 eV, which is 0.14 eV above its band gap of 0.50 eV; the spread between polarisations would be 0.10 eV; at 589 nm the absorption would be 28 per μm and the index 4.32; the film's efficiency would be 14.0%.", "Local fields would lower the index and the absorption most for light polarised perpendicular to its layers. The shift exceeds the unshifted direct gap with the coupling, so the strength of the absorption near the edge is uncertain. With the coupling the unshifted direct gap is under 0.15 eV. In this sum one k-point at so narrow a gap stands for its whole cell of the mesh, or is missed, so the absorption near the edge and the permittivity can be out several times over.", "The remaining notes are on the crystal's structure and ground state.", "The crystal's relaxation moved far from the starting structure."], "on_the_method": {"known_error": "Our tests don't cover a spectrum that fails its checks."}}, "run_times": {"this_property": ["r²SCAN single point, 2 runs (8 atoms): 5 s (49 k-points) and 7 s (169 k-points) on 4 vCPUs.", "r²SCAN single point with band energies, 3 runs (8 atoms, 100 k-points): from 5 s (bands at 3 k-points) to 22 s (bands at 56 k-points) on 4 vCPUs, summing to 41 s.", "HSE06 single point with band energies (8 atoms, 64 k-points, bands at 5 k-points): 32 s on 16 vCPUs (AMD EPYC).", "r²SCAN+SOC single point with band energies (8 atoms, 64 k-points, with a search for the band edges over many further k-points): 17 s on 16 vCPUs (Intel Xeon).", "r²SCAN+SOC ground state and band symmetries (8 atoms, 6×6×6 k-mesh): 30 s on 16 vCPUs (AMD EPYC).", "r²SCAN+SOC single point with independent-particle optics (8 atoms, 169 k-points, 4,563-point k-mesh for the optics, 226 bands): 11 min on 16 vCPUs (Intel Xeon).", "r²SCAN single point with independent-particle optics (8 atoms, 169 k-points, 4,563-point k-mesh for the optics, 113 bands): 46 s on 16 vCPUs (Intel Xeon).", "r²SCAN single point with independent-particle optics (8 atoms, 169 k-points, 113 bands, k·p interpolation between the k-points): 55 s on 4 vCPUs (Intel Xeon).", "Together these used 3.5 vCPU-hours."]}}